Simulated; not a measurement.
{"formula": "Sr2YAlS5", "space_group": "Cmc2_1", "property": "spin–orbit splittings at the band edges", "method": {"name": "r²SCAN with spin–orbit coupling", "program": "dft", "known_error": "In our tests on 11 semiconductors with no atom heavier than tellurium, r²SCAN's split-off energies were typically 5% under the measured ones (in Carrier and Wei, arXiv:cond-mat/0403409), while its gaps are usually too narrow, and its spin splittings have had only one test against measurement (Sakano et al., arXiv:1205.3005)."}, "notes": ["The bands, and so the gap, were made self-consistent with spin–orbit coupling, with no atom moved.", "Coordinates of k are in the reciprocal axes of the conventional cell.", "The remaining notes are on the crystal's structure and ground state.", "The gap in r²SCAN is typically 20 to 30% too narrow, by our tests."], "values": {"r²SCAN_gap_without_the_coupling_eV": 2.57, "r²SCAN_gap_with_the_coupling_eV": 2.56, "valence_top_at": "Γ", "conduction_bottom_at": "zone-boundary point k = (0, 1, 0)", "valence_spin_splitting_meV": 0, "valence_spin_splitting_coefficient_α_eV_Å": 0.06, "conduction_spin_splitting_meV": 0, "conduction_spin_splitting_coefficient_α_eV_Å": "under 0.05"}, "structure": {"cell": {"a": 3.943, "b": 17.657, "c": 12.423}, "sites": [["Sr", "4a", 0, 0.1146, 0], ["Sr", "4a", 0, 0.1262, 0.3548], ["Y", "4a", 0, 0.2066, 0.6523], ["Al", "4a", 0, 0.4437, 0.253], ["S", "4a", 0, 0.0427, 0.6549], ["S", "4a", 0, 0.2935, 0.0056], ["S", "4a", 0, 0.3196, 0.3066], ["S", "4a", 0, 0.3547, 0.6745], ["S", "4a", 0, 0.4975, 0.9086]], "relaxed_in": "r²SCAN", "starting_structure": "a calculated one from the Alexandria database"}, "ground_state": {"method": "r²SCAN", "program": "dft", "energy_above_hull_meV_per_atom": 20, "magnetic_order": "none"}, "notes_on_the_results": {"notes": ["Without the coupling, neither edge is a threefold level that lies clear of the other bands, so no split-off energy is given.", "Spins at the valence edge: the band's two branches lie within 1 meV of each other. Near Γ they part by 2αk, with a linear coefficient α of 0.06 eV Å along [0 1 0] and next to nothing across it. The spins keep mostly to one axis, along [1 0 0]. Their component along it makes up 99% of their squared length, with each direction of k weighted by its splitting squared. Rashba's pattern makes up 41% of the spins' squared length, with the same weights.", "Spins at the conduction edge: the band's two branches lie within 1 meV of each other. Near the zone-boundary point k = (0, 1, 0) they have no splitting that is linear in k, or one with a coefficient under 0.05 eV Å. The fit gives about 0.016, which is too small to be resolved here."]}, "run_times": {"this_property": ["r²SCAN+SOC single point with band energies (18 atoms, 24 k-points, with a search for the band edges over many further k-points): 1.7 min on 16 vCPUs (AMD EPYC)."]}}